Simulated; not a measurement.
{"formula": "CsRb2AsF6", "space_group": "P2_1/c", "property": "Bader charges", "method": {"name": "r²SCAN, with Bader's analysis of the density", "program": "our DFT code", "known_error": "In our tests on over 100 crystals, our DFT code's and VASP's mean charges of an element differed by 0.01 e in the median, and by about 0.3 e at most, in perchlorates, where our DFT code's match a calculation with all the electrons."}, "notes": ["A Bader charge is not an oxidation state: in a salt it's usually smaller, and in an alloy it also counts how the atoms share the space.", "Our own script averages the atoms' charges, and gives any maximum of the density on a bond between two like atoms of a non-metal or metalloid to those atoms.", "The remaining notes are on the crystal's structure and ground state.", "The gap of a halide in r²SCAN is typically 25 to 35% too narrow, by our tests."], "values": {"mean_charges_e": {"Cs": 0.92, "Rb": 0.91, "As": 2.02, "F": -0.79}, "mean_basin_volumes_Å3": {"Cs": 35.9, "Rb": 27.1, "As": 11.1, "F": 17.6}}, "structure": {"cell": {"a": 6.501, "b": 6.956, "c": 11.186, "beta": 124.28}, "sites": [["Cs", "2a", 0, 0, 0], ["Rb", "4e", 0.2234, 0.0479, 0.7396], ["As", "2d", 0.5, 0, 0.5], ["F", "4e", 0.2035, 0.1589, 0.4647], ["F", "4e", 0.2657, 0.7378, 0.9141], ["F", "4e", 0.4116, 0.0775, 0.2983]], "relaxed_in": "r²SCAN", "starting_structure": "a calculated one from the Alexandria database"}, "ground_state": {"method": "r²SCAN", "program": "our DFT code", "energy_above_hull_meV_per_atom": 89, "magnetic_order": "none"}, "run_times": {"this_property": ["Our DFT code, r²SCAN single point with Bader charges (20 atoms, 96 k-points): 15 s on 16 vCPUs (Intel Xeon)."]}}